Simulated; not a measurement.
{"formula": "GdTaO4", "space_group": "Cmc2_1", "property": "refractive index and optical absorption", "method": {"name": "r²SCAN by independent particles, moved to HSE06's gap, without excitons, local fields, phonons or spin–orbit coupling", "program": "dft", "known_error": "We have no test on magnets, and in our tests on 54 other crystals with direct gaps over 1.2 eV, it missed the refractive index measured below the gap by 3% on average."}, "notes": ["In a magnet one shift for all transitions is crude, and those within an ion's own shell, which colour many such crystals, are missing. r²SCAN misplaces the f levels of Gd, so the transitions from or to them are unreliable.", "The onsets share the error of HSE06's gap. In our tests on 35 oxides of early transition metals to which it gave over 4 eV, HSE06's gap was always wider than the measured one, mostly an edge of absorption, by 1.0 eV on average.", "Coordinates of k are in the reciprocal axes of the conventional cell.", "The remaining notes are on the crystal's structure and ground state.", "In a wide-gap oxide of Ti, V, Nb, Ta, Mo or W, the gap in r²SCAN is typically 0 to 15% below the measured edge of absorption, by our tests.", "r²SCAN can choose the wrong magnetic order, or give one to a crystal that really has none."], "structure": {"cell": {"a": 3.88, "b": 14.958, "c": 5.468}, "sites": [["Gd", "4a", 0, 0.1865, 0], ["Ta", "4a", 0, 0.4152, 0.0564], ["O", "4a", 0, 0.0949, 0.6039], ["O", "4a", 0, 0.2995, 0.2739], ["O", "4a", 0, 0.3341, 0.7835], ["O", "4a", 0, 0.473, 0.398]], "relaxed_in": "r²SCAN", "starting_structure": "a calculated one from the Alexandria database"}, "values": {"refractive_index_at_long_wavelengths": 2.08, "electronic_permittivity": 4.32, "refractive_index_at_589_nm": 2.12, "refractive_index_at_589_nm_by_polarisation": {"along a": 2.14, "along b": 2.13, "along c": 2.1}, "birefringence_at_long_wavelengths": 0.03, "birefringence_at_589_nm": 0.035, "abbe_number": 35, "onset_of_direct_absorption_at_1_per_μm_eV": 5.38, "onset_above_band_gap_eV": 0.28, "onset_of_direct_absorption_at_10_per_μm_eV": 5.74, "direct_absorption_at_589_nm_per_μm": 0, "efficiency_of_an_ideal_solar_cell_0.5_μm_thick_by_direct_absorption_percent": 0.0}, "ground_state": {"method": "r²SCAN", "program": "dft", "energy_above_hull_meV_per_atom": 70, "magnetic_order": "antiferromagnetic"}, "notes_on_the_results": {"notes": ["Every transition is moved up by 1.07 eV, which makes the least direct gap 5.34 eV, as in HSE06. The band gap in HSE06 is 5.09 eV, and without phonons nothing is absorbed between the two.", "The transition across r²SCAN's least direct gap, at a point near k = (0, 0, 0.13), is weak: its Kane energy 2|p|²/m is 0.44 eV, as a mean over polarisations (1.3 along a, 0.00 along b and 0.00 along c). The first transition at that point whose mean Kane energy is 1 eV or more lies 0.85 eV higher.", "Some polarisation reaches 1 per μm at 5.34 eV, and at 5.62 eV all of them do, a spread of 0.29 eV. By axis, it is first reached at 5.34 eV along a, 5.62 eV along b and 5.59 eV along c.", "Up to 12 eV, the mean ε₂, smoothed, has a peak of 7.5 at 7.3 eV.", "The remaining notes are on the crystal's structure and ground state.", "The crystal lies 70 meV per atom above another structure of this formula, one from the Materials Project in space group P2/c."]}, "run_times": {"this_property": ["HSE06 single point with band energies (12 atoms, 36 k-points, bands at 8 k-points, spin-polarised): 64 s on 16 vCPUs (AMD EPYC).", "r²SCAN single point with independent-particle optics, 2 runs (12 atoms, 288 k-points, spin-polarised): 72 s (1 k-point for the optics, 55 empty bands) and 5.7 min (70 empty bands) on 16 vCPUs (AMD EPYC).", "Together these used 2.1 vCPU-hours."]}}